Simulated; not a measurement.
{"material": "amorphous W₅₅Mo₄₀N₅", "nominal_atomic_percent": {"Mo": 40.0, "N": 5.0, "W": 55.0}, "how_its_cells_were_made": "The learned potential PET-MAD-S 1.6 cooled 6 melts of about 100 atoms (starting temperature 4500 K) at 98 to 300 K/ps, with its pressure corrected to DFT's, to 45% of their starting temperature, and then to 300 K in a few ps. VASP, in r²SCAN at one k-point, without spin, then relaxed each glass's atoms and volume at 0 K. Springs keep nitrogen atoms from pairing while a cell is hot, so a real melt might lose that nitrogen as gas. So fast a quench leaves more disorder than a real glass has, and the composition may really crystallise or unmix.", "cell": "Number 2 of 5. One cell's values scatter about the glass's.", "atoms_in_the_cell": {"Mo": 40, "N": 4, "W": 55}, "structure": {"method": "A learned potential's quench, relaxed in r²SCAN by VASP.", "cubic_cell_side_angstrom": 11.649, "positions_angstrom": {"Mo": [[3.58, 9.37, 8.13], [4.17, 9.45, 10.96], [1.32, 7.89, 7.48], [4.5, 5.0, 8.53], [8.13, 1.2, 0.97], [4.45, 7.18, 3.95], [7.01, 5.57, 2.93], [1.15, 10.86, 7.12], [9.98, 3.81, 5.91], [7.62, 4.23, 0.5], [10.57, 9.43, 2.25], [8.05, 9.49, 8.56], [5.67, 6.55, 10.89], [4.78, 1.71, 5.34], [7.12, 8.04, 3.9], [2.89, 5.15, 11.18], [2.21, 0.58, 4.97], [8.01, 10.03, 1.82], [2.88, 9.24, 5.21], [8.58, 5.54, 4.79], [5.81, 11.15, 0.83], [11.31, 11.53, 4.57], [10.85, 6.59, 6.03], [2.49, 2.13, 7.12], [8.21, 0.61, 8.16], [3.65, 9.47, 2.18], [8.45, 7.21, 1.03], [0.44, 7.14, 10.23], [2.37, 3.02, 4.06], [9.39, 4.49, 10.4], [0.97, 4.04, 6.1], [6.22, 6.12, 5.95], [8.28, 11.06, 10.74], [0.39, 4.68, 10.98], [2.75, 2.98, 9.6], [7.0, 3.33, 5.99], [6.97, 4.73, 9.23], [3.99, 4.37, 6.02], [8.44, 8.23, 6.12], [2.5, 11.39, 0.5]], "N": [[0.95, 0.0, 9.15], [3.37, 10.78, 3.86], [10.28, 1.52, 8.38], [11.14, 2.88, 10.71]], "W": [[2.96, 0.21, 9.09], [5.14, 3.65, 3.68], [6.96, 8.91, 10.98], [10.65, 11.13, 9.15], [1.92, 6.4, 5.29], [6.87, 1.74, 10.37], [0.06, 3.1, 8.7], [3.2, 2.91, 1.1], [5.82, 8.16, 1.67], [11.46, 8.97, 5.17], [0.92, 4.14, 1.77], [6.95, 11.29, 6.15], [9.76, 4.92, 2.04], [3.87, 7.05, 6.84], [8.91, 1.36, 5.34], [5.15, 3.75, 10.79], [11.38, 1.54, 6.63], [0.97, 1.39, 10.77], [10.51, 8.42, 8.18], [5.38, 2.06, 8.14], [3.95, 0.8, 2.66], [8.67, 3.15, 8.03], [8.51, 5.93, 7.5], [3.16, 7.38, 9.71], [9.7, 7.46, 3.51], [5.05, 5.34, 1.47], [1.97, 5.3, 8.26], [0.02, 5.41, 3.79], [11.17, 2.68, 3.9], [5.48, 10.27, 3.97], [9.71, 0.54, 2.73], [8.76, 10.24, 4.32], [1.03, 1.38, 2.19], [1.25, 9.67, 9.75], [5.75, 10.91, 9.16], [1.34, 7.83, 3.08], [8.34, 3.03, 3.17], [6.79, 0.91, 3.58], [9.57, 1.66, 10.31], [5.87, 2.45, 1.43], [11.12, 11.27, 0.51], [4.39, 1.09, 11.04], [5.71, 9.0, 6.35], [11.25, 6.86, 1.11], [9.8, 10.61, 6.69], [1.21, 8.94, 0.58], [2.88, 5.29, 2.98], [10.96, 5.54, 8.37], [10.46, 2.6, 1.01], [8.64, 6.92, 10.01], [3.16, 7.22, 0.98], [1.4, 10.54, 2.91], [5.99, 7.6, 8.58], [10.06, 9.03, 11.03], [4.21, 11.37, 6.74]]}}, "density": {"method": "The volume that VASP's r²SCAN gave after the learned potential's quench.", "known_error": "Against 31 measured amorphous metals it was 3% high on average, and its root-mean-square error in a change was 9%.", "g_per_cm3": 14.7}, "resistivity": {"method": "Calculated by the Kubo–Greenwood formula, in r²SCAN without spin, by our plane-wave PAW DFT code, at 500 eV on a shifted 3×3×3 mesh. The formula's delta function is broadened to a half-width of 0.1 eV at 1/e of its height. The conductivity is averaged over the axes. The structure is VASP's relaxed one, with no thermal motion, so the temperature enters only by the Fermi function. Spin–orbit coupling, localisation beyond the cell, and a real sample's impurities, voids and surfaces are left out.", "known_error": "It narrowly missed our bar on 93 measured amorphous metals with under 40% of Mn, Fe and Co. It was about 10% low on average, and the root-mean-square error of the logarithm was 26% (32% among films), against 53% for one constant. By a split made afterwards, the 71 that are based on transition metals give 21% against 28%, with 83% of clearly different pairs in the right order, where our bar is 85%. All ten that measure over 300 µΩ cm came out at 0.4 to 0.7 of that. Only one of the 93 held nitrogen, and none was a boride or phosphide of an early transition metal.", "cautions": ["Some of these results are doubtful; see the notes after them."], "at_300_k_microohm_cm": 127.0, "at_other_broadenings_microohm_cm": {"0.05 eV": 134.0, "0.2 eV": 122.0, "0.4 eV": 117.0}, "notes_on_the_results": {"cautions": ["In this cell, the program found no broadening at which the conductivity is level at 300 K.", "Among the checked alloys that were calculated at 100 to 200 µΩ cm, one constant did as well as this method (22%), so a small difference from another such alloy may not be real."]}}, "density_of_states": {"method": "Our sums over the same levels, in r²SCAN without spin, by our plane-wave PAW DFT code, each broadened by exp(−x²/s²) with s = 0.15 eV, and counting both spins.", "known_error": "It wasn't checked against measurements. A measured Sommerfeld coefficient is larger than the bare one, by the electrons' coupling to vibrations and spins.", "at_the_fermi_level_per_ev_and_atom": 0.69}, "run_times": ["r²SCAN ground state and Kubo–Greenwood sums in our DFT code (99 atoms): 283 s on 16 vCPUs (AMD EPYC)."]}